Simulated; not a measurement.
{"formula": "Nb4Mn3Fe", "space_group": "Pmmm", "property": "relaxed structure and formation energy", "method": {"name": "r²SCAN", "program": "dft", "known_error": "On magnetic metals in our tests, it missed measured formation enthalpies by 0.08 eV per atom and volumes by 2% on average. Its competing phases and elements may have used any of our builds. Put on one zero, their energies agreed within 0.13 meV per atom in nine of ten, but about one magnetic run in fifty ended in another state."}, "notes": ["A learned potential took the relaxation's first steps, and DFT finished it. No distortion of lower symmetry was looked for, except any that an order of spins or orbitals brings, so the crystal may be unstable against one.", "In our tests the cohesive energies of 22 transition metals missed by 0.4 eV per atom on average, and a compound carries its elements' errors in proportion.", "The states at the Fermi level are averaged over about 0.1 eV.", "A label such as Nb1 counts that element's sites, in the structure's order.", "The formation energy is relative to bcc Nb, antiferromagnetic δ-Mn (lower in r²SCAN than its usual form) and ferromagnetic bcc Fe.", "Our list of phases has no other structure of this formula, so none was compared.", "r²SCAN puts the magnetic metals Cr, Fe and Co too low in energy beside many of their compounds, so one that has been made can seem unstable, most of all where that element is among its competing phases. In our tests, the formation energies of CoSb, Co₂P, Zr₂Co, HfCo₂, FeGe, FeSi and Cr₃Si lay about 0.1 to 0.2 eV per atom above measured ones, but those of Pt's alloys with Cr or Fe (CrPt₃, FePt, FePt₃ and Fe₃Pt) lay about as far below.", "r²SCAN can give a metal moments that are too large, or that the real one lacks, and can choose the wrong order."], "structure": {"cell": {"a": 3.056, "b": 4.322, "c": 8.649}, "sites": [["Nb", "1a", 0, 0, 0], ["Nb", "1c", 0, 0, 0.5], ["Nb", "2r", 0, 0.5, 0.2481], ["Mn", "1f", 0.5, 0.5, 0], ["Mn", "2s", 0.5, 0, 0.2492], ["Fe", "1h", 0.5, 0.5, 0.5]], "relaxed_in": "r²SCAN", "before_relaxation": {"source": "a calculated one from the Alexandria database", "space_group": "Pmmm", "cell": {"a": 3.073, "b": 4.344, "c": 8.669}, "sites": [["Nb", "1a", 0, 0, 0], ["Nb", "1c", 0, 0, 0.5], ["Nb", "2r", 0, 0.5, 0.2489], ["Mn", "1f", 0.5, 0.5, 0], ["Mn", "2s", 0.5, 0, 0.2508], ["Fe", "1h", 0.5, 0.5, 0.5]]}}, "values": {"formation_energy_eV_per_atom": 0.042, "energy_above_hull_meV_per_atom": 86, "cohesive_energy_eV_per_atom": 4.97, "band_gap_eV": 0.0, "states_at_fermi_level_per_eV_per_atom": 0.49, "unenhanced_sommerfeld_coefficient_mJ_per_K2_per_mol_of_atoms": 1.15, "density_g_per_cm3": 8.61, "volume_Å3_per_atom": 14.28, "magnetic_order": "antiferromagnetic", "kind_of_order_is_decided_in_this_method": true, "net_moment_μB_per_formula_unit": 0.0, "dimensions_of_bonding": 3, "is_polar": false, "nearest_neighbours_Å": {"Nb–Mn": 2.63, "Nb–Fe": 2.65}, "neighbours": {"Nb1": "8 Mn (4 at 2.64 and 4 at 2.65 Å) and 6 Nb (4 at 3.05 and 2 at 3.06 Å)", "Nb2": "4 Fe at 2.65 Å, 4 Mn at 2.65 Å and 6 Nb (2 at 3.06 and 4 at 3.07 Å)", "Nb3": "6 Mn (2 at 2.63 and 4 at 2.65 Å), 2 Fe at 2.66 Å and 6 Nb (2 at 3.05, 2 at 3.06 and 2 at 3.07 Å)", "Mn1": "8 Nb (4 at 2.63 and 4 at 2.65 Å) and 6 Mn (4 at 3.05 and 2 at 3.06 Å)", "Mn2": "8 Nb (2 at 2.64 and 6 at 2.65 Å), 4 Mn (2 at 3.05 and 2 at 3.06 Å) and 2 Fe at 3.06 Å", "Fe": "8 Nb (4 at 2.65 and 4 at 2.66 Å), 2 Fe at 3.06 Å and 4 Mn at 3.06 Å"}, "lowest_mixture_of_other_formulas": [{"formula": "NbMn2", "space_group": "P6_3/mmc", "share_of_atoms": 0.516, "formation_energy_eV_per_atom": -0.055, "structure_is_from": "the Materials Project"}, {"formula": "Nb", "share_of_atoms": 0.297}, {"formula": "NbMnFe4", "space_group": "F-43m", "share_of_atoms": 0.188, "formation_energy_eV_per_atom": -0.086, "structure_is_from": "Alexandria"}], "energy_above_that_mixture_meV_per_atom": 86}, "notes_on_the_results": {"notes": ["The hull is built from a list of measured and predicted phases of these elements, in the same method. Most of those were relaxed by a learned potential and then loosely by DFT, which in a few left the potential's cell as it was. Where a further search of such a phase's structure and magnetic order ended lower and lowers the hull, that result counts."]}, "run_times": {"relaxation_and_ground_state": ["The learned potential PET-OMat, first guess at the structure, which DFT may not use (8 atoms): 13 s on 4 vCPUs (Intel Xeon).", "r²SCAN single point, 12 runs (8 atoms): from 11 s (288 k-points, light settings) to 37 s (288 k-points, spin-polarised, light settings) on 4 vCPUs (Intel Xeon), summing to 4.8 min.", "r²SCAN single point, 21 runs (spin-polarised): from 13 s (16 atoms, 144 k-points, light settings) to 51 s (8 atoms, 704 k-points) on 16 vCPUs, summing to 9.0 min.", "r²SCAN relaxation, 5 runs (spin-polarised): from 14 s (8 atoms, 324 k-points, 5 steps) to 45 s (16 atoms, 352 k-points, 4 steps) on 16 vCPUs (Intel Xeon), summing to 2.2 min.", "r²SCAN single point (8 atoms, 240 k-points, spin-polarised, light settings): 56 s on 4 vCPUs (Intel Xeon).", "r²SCAN single point with band energies (16 atoms, 352 k-points, bands at 183 k-points, spin-polarised): 85 s on 16 vCPUs (Intel Xeon).", "Together these used 3.8 vCPU-hours."]}}